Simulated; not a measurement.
{"formula": "NaTiO(AsO4)", "space_group": "P2_1/c", "property": "elastic stiffness", "method": {"name": "r²SCAN, from the stresses under strains of about 1% with the atoms relaxed, at 0 K", "program": "dft", "known_error": "In our tests of r²SCAN on semiconductors and insulators without moments, the bulk modulus was typically 6% from the measured one (167 crystals), and the shear modulus 4%, mostly too high (57)."}, "notes": ["The constants are the independent ones, in Voigt's notation, with x along a and y in the plane of a and b.", "The first three moduli are a polycrystal's, as Hill's means of Reuss's and Voigt's bounds, and they give the sound speeds and the Debye temperature. The hydrostatic bulk modulus is a single crystal's, in the limit of zero pressure. The minimum conductivity is Cahill's estimate of what vibrations alone would carry in the same solid fully disordered, at high temperature, and isn't the crystal's.", "An elastically stable crystal can still have unstable vibrations.", "The remaining notes are on the crystal's structure and ground state.", "In a wide-gap oxide of Ti, V, Nb, Ta, Mo or W, the gap in r²SCAN is typically 0 to 15% below the measured edge of absorption, by our tests."], "values": {"bulk_modulus_GPa": 86.4, "shear_modulus_GPa": 50.9, "young_modulus_GPa": 128, "poisson_ratio": 0.25, "elastically_stable": true, "elastic_constants_GPa": {"C11": 117, "C12": 57.9, "C13": 46.4, "C22": 213, "C23": 58.8, "C33": 164, "C44": 41.6, "C55": 67.4, "C66": 50.2, "C15": 21.7, "C25": 12.2, "C35": 5.2, "C46": 14.2}, "density_g_per_cm3": 3.89, "hydrostatic_bulk_modulus_GPa": 81.6, "bulk_modulus_bounds_GPa": [81.6, 91.2], "shear_modulus_bounds_GPa": [48.0, 53.9], "universal_anisotropy_index": 0.74, "bulk_over_shear_modulus": 1.7, "young_moduli_along_x_y_z_GPa": [90.2, 175, 139], "linear_compressibilities_along_x_y_z_per_TPa": [6.62, 2.07, 3.56], "longitudinal_sound_speed_km_per_s": 6.3, "transverse_sound_speed_km_per_s": 3.62, "mean_sound_speed_km_per_s": 4.02, "debye_temperature_K": 522, "minimum_lattice_thermal_conductivity_W_per_m_K": 1.4}, "structure": {"cell": {"a": 6.716, "b": 8.779, "c": 7.192, "beta": 114.54}, "sites": [["Na", "4e", 0.2474, 0.075, 0.2367], ["Ti", "4e", 0.2523, 0.7434, 0.9829], ["As", "4e", 0.2495, 0.0678, 0.7486], ["O", "4e", 0.0563, 0.1827, 0.5813], ["O", "4e", 0.1507, 0.5408, 0.3858], ["O", "4e", 0.2502, 0.6856, 0.7511], ["O", "4e", 0.3562, 0.5381, 0.1162], ["O", "4e", 0.4355, 0.1878, 0.913]], "relaxed_in": "r²SCAN", "starting_structure": "a calculated one from the Materials Project"}, "ground_state": {"method": "r²SCAN", "program": "dft", "energy_above_hull_meV_per_atom": 0, "magnetic_order": "none"}, "run_times": {"this_property": ["r²SCAN relaxation in a fixed cell for the elastic constants, 9 runs (32 atoms, 48 k-points): from 17 s (3 steps) to 44 s (6 steps) on 16 vCPUs, summing to 4.2 min."]}}